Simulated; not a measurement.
{"formula": "C5H3N3OS", "space_group": "C2/c", "property": "refractive index and optical absorption", "method": {"name": "r²SCAN+rVV10 by independent particles, moved to HSE06's gap, without excitons, local fields, phonons or spin–orbit coupling", "program": "dft", "known_error": "In our tests on three crystals of molecules or rare-gas atoms the refractive index was 6 to 9% too high, partly because their relaxed cells are denser than the measured ones."}, "notes": ["Local fields, which are strong in a molecule or a molecular ion, would lower the index most along its bonds, and can halve the birefringence, though they hardly changed a carbonate's.", "The onsets rest on HSE06's gap, which is too narrow in such crystals, and leave out excitons, which lower a real edge and so take back much of that error, or reverse it. In our two tests, that gap lay 0.3 and 0.4 eV above the measured edge of absorption.", "Coordinates of k are in the reciprocal axes of the conventional cell.", "The remaining notes are on the crystal's structure and ground state.", "In a crystal of molecules, the gap in r²SCAN+rVV10 was typically 35 to 45% narrower than by G₀W₀ in our tests."], "values": {"refractive_index_at_long_wavelengths": 1.92, "electronic_permittivity": 3.69, "refractive_index_at_589_nm": 2.01, "refractive_index_at_589_nm_by_polarisation": {"nearly perpendicular to the bc plane": 1.55, "along b": 2.05, "at 3° from c": 2.35}, "birefringence_at_long_wavelengths": 0.675, "birefringence_at_589_nm": 0.8, "abbe_number": 13, "onset_of_direct_absorption_at_1_per_μm_eV": 3.57, "onset_above_band_gap_eV": 0.24, "onset_of_direct_absorption_at_10_per_μm_eV": 3.7, "direct_absorption_at_589_nm_per_μm": 0, "efficiency_of_an_ideal_solar_cell_0.5_μm_thick_by_direct_absorption_percent": 0.9}, "structure": {"cell": {"a": 12.229, "b": 6.141, "c": 16.308, "beta": 95.8}, "sites": [["C", "8f", 0.1239, 0.1042, 0.0033], ["C", "8f", 0.1329, 0.0318, 0.9199], ["C", "8f", 0.1375, 0.0055, 0.27], ["C", "8f", 0.1477, 0.1811, 0.3961], ["C", "8f", 0.1499, 0.2018, 0.3106], ["H", "8f", 0.1353, 0.0244, 0.7045], ["H", "8f", 0.1564, 0.3148, 0.4395], ["H", "8f", 0.16, 0.3543, 0.2794], ["O", "8f", 0.1304, 0.0138, 0.5636], ["N", "8f", 0.0965, 0.4899, 0.1386], ["N", "8f", 0.1013, 0.4072, 0.0776], ["N", "8f", 0.1054, 0.334, 0.0072], ["S", "8f", 0.1232, 0.2046, 0.836]], "relaxed_in": "r²SCAN+rVV10", "starting_structure": "a measured one from the Crystallography Open Database"}, "ground_state": {"method": "r²SCAN+rVV10", "program": "dft", "energy_above_hull_meV_per_atom": 389, "magnetic_order": "none"}, "notes_on_the_results": {"notes": ["Every transition is moved up by 0.72 eV, which makes the least direct gap 3.57 eV, as in HSE06. The band gap in HSE06 is 3.32 eV, and without phonons nothing is absorbed between the two.", "The transition across r²SCAN+rVV10's least direct gap, at a point near k = (0.39, 0, −0.11), is weak: its Kane energy 2|p|²/m is 0.45 eV, as a mean over polarisations. The first transition at that point whose mean Kane energy is 1 eV or more lies 0.42 eV higher.", "Some polarisation reaches 1 per μm at 3.57 eV, and at 3.78 eV all of them do, a spread of 0.21 eV. The first polarisation lies at 3° from c and the last nearly perpendicular to the bc plane, 90° apart.", "Up to 11 eV, the mean ε₂, smoothed by 0.1 eV, has 6 peaks, of which the lowest in energy and the most prominent are 4.5 at 4.1 eV, 3.4 at 5.5 eV, 5.1 at 7.1 eV and 3.4 at 9.4 eV.", "The remaining notes are on the crystal's structure and ground state.", "Its volume ends 5% smaller than in the measured structure from which it began. The calculation leaves out thermal and zero-point expansion."]}, "run_times": {"this_property": ["HSE06 single point with band energies (52 atoms, 24 k-points, bands at 4 k-points): 41 s on 32 vCPUs (Intel Xeon).", "r²SCAN+rVV10 single point with independent-particle optics (52 atoms, 30 k-points, 239 bands, k·p interpolation between the k-points): 39 s on 16 vCPUs (AMD EPYC).", "r²SCAN+rVV10 single point with independent-particle optics (52 atoms, 30 k-points, 1 k-point for the optics, 77 empty bands): 34 s on 16 vCPUs (AMD EPYC).", "Together these used 41 vCPU-minutes."]}}